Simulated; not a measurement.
{"formula": "Ca4Cu2Zn3", "space_group": "C2/m", "property": "optical response and colour of a metal", "method": {"name": "r²SCAN", "program": "dft", "known_error": "In our tests on 21 metals, its reflectance near 633 nm missed the measured one by 4 percentage points in the median, but by 19 to 28 in copper, TiN and AuAl₂, and in an earlier test by 38 in VN."}, "notes": ["The spectrum is that of independent particles, without local fields or spin–orbit coupling. The free electrons' damping isn't calculated, but taken as 0.1 eV. The transitions between bands are smeared by 0.1 eV, and their lifetimes, which would smooth peaks and dips, are left out.", "A reflectance is a flat surface's at normal incidence, and the colour is that of its mirror reflection in daylight. They and ε are means over polarisations. The film is free-standing and has that mean ε, and the sunlight is AM1.5G. The sphere is far smaller than the wavelength, and a value for a range is a mean over photon energy.", "r²SCAN puts the filled d bands of Cu too high, so any transitions from them begin too low, in a true metal by some tenths of an eV.", "The lowest plasmon is taken as the first energy at which ε₁ rises through zero with an ε₂ under 2, or under 5 if that zero is sharp. The strongest peak of energy loss can lie far higher. Over 8 eV ε₁ often grazes zero, so the plasmon can be many eV wide, and another zero could have counted. Its energy hasn't been tested against measurement."], "values": {"unscreened_plasma_energy_of_free_electrons_eV": 3.91, "least_unscreened_plasma_energy_over_polarisations_eV": 3.13, "polarisation_of_plasmon_and_onset": "in the direction in which the crystal conducts best", "lowest_plasmon_eV": 10.48, "interband_onset_eV": null, "reflectance_percent": {"450 nm": 62, "550 nm": 66, "633 nm": 75, "650 nm": 75}, "permittivity_at_633_nm": {"ε1": -12, "ε2": 8.1}, "interband_ε2": {"0.5 eV": 96, "0.75 eV": 65, "1 eV": 37, "1.25 eV": 24, "1.5 eV": 16, "2 eV": 7.5, "3 eV": 3.9, "5 eV": 3.3}, "plasmonic_quality_−ε1/ε2_at_633_nm": 1.4, "colour_CIELAB": {"L*": 86, "a*": 3, "b*": 5, "C*": 6}, "sunlight_absorbed_by_an_opaque_piece_percent": 28, "daylight_through_a_10_nm_film_percent": 45, "width_of_hyperbolic_range_eV": 0.0, "absorption_of_a_small_sphere_in_water_um2_per_um3": {"400 to 700 nm": 38, "700 to 1350 nm": 3.8}, "mean_interband_ε2_from_800_to_2500_nm": 44}, "structure": {"cell": {"a": 15.925, "b": 3.904, "c": 7.172, "beta": 109.26}, "sites": [["Ca", "4i", 0.2338, 0, 0.1974], ["Ca", "4i", 0.4253, 0, 0.6239], ["Cu", "4i", 0.4081, 0, 0.0418], ["Zn", "2a", 0, 0, 0], ["Zn", "4i", 0.0975, 0, 0.7465]], "relaxed_in": "r²SCAN", "starting_structure": "a calculated one from the Alexandria database"}, "ground_state": {"method": "r²SCAN", "program": "dft", "energy_above_hull_meV_per_atom": 43, "magnetic_order": "none"}, "notes_on_the_results": {"notes": ["The free electrons' plasma energy is 3.91 eV (4.5 along b, 4.0 at 31° from c and 3.1 at 50° from a). The plasmon is given for light polarised in the direction in which the crystal conducts best. With the transitions between bands, the lowest plasmon lies at 10.48 eV, where that polarisation's ε₁ rises through zero and ε₂, with the free electrons' part, is 0.55.", "Up to 8 eV, the mean ε₂ of the transitions between bands has a local peak of 4.9 at 4.2 eV. For light polarised in the direction in which the crystal conducts best, the ε₂ of the transitions between bands is already over 1 at 0.3 eV, the lowest energy that is looked at, so no onset is given. A clear window, in which it stays under 1 just above the plasmon, is looked for only where the plasmon lies under 5 eV.", "At 633 nm, by axis, ε is −13 + 5.6i along b, −12 + 7.3i at 32° from c and −9.2 + 11i at 52° from a. Depending on the polarisation, the reflectance runs from 65 to 82%, a contrast of 17 points.", "Between 0.5 and 5 eV, a small sphere of it in water absorbs with its most prominent peak at 3.16 eV, where its cross-section for each volume is 85 μm² per μm³ and ε is −3.8 + 3.4i for the polarisation that absorbs most. By 5 eV that cross-section has risen further, to 114. The sphere's plasmon needs ε₁ near −3.5 and a small ε₂.", "From 3.44 eV to 3.93 eV, ε₁ is negative for one polarisation and positive for another. But to count as hyperbolic it has to be larger in size than ε₂ in both, and no such range is 0.05 eV wide. Within that stretch it comes nearest at 3.64 eV, where ε is −2.2 + 4.2i along b and 0.43 + 4.8i at 35° from c."]}, "run_times": {"this_property": ["r²SCAN single point with independent-particle optics (9 atoms, 288 k-points, 139 bands, k·p interpolation between the k-points): 2.5 min on 4 vCPUs (AMD EPYC)."]}}